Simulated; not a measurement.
{"formula": "CsUPo2", "space_group": "P6_3/mmc", "property": "magnetic ground state among collinear orders", "method": {"name": "r²SCAN+rVV10", "program": "dft", "known_error": "On compounds of Ce, Yb and the actinides in our tests, it told rightly whether a magnet has a net moment or is an antiferromagnet in 29 of 41, and gave moments to 30 of 43 that have no magnetic order."}, "notes": ["The moments are spins alone, and a site's is that within a sphere whose radius is about 0.4 of its atom's shortest bond.", "The values with spin–orbit coupling rest on a further run, with no atom moved and the spins started along c. All the others leave it out. A small change in an actinide's spin doesn't show that the coupling matters little.", "Nearly all the compounds of Po from which the hull is built are copies of like elements' compounds, so a missing competing phase is likelier than usual.", "A partly filled 5f shell has several states in r²SCAN, and a calculation can end in one that is up to 0.1 eV per atom above the lowest, with another gap and another ranking of the magnetic orders.", "The moments on uranium are the spins alone, without the orbital moment, which opposes the spin and is usually as large or larger. The real moments on uranium, and their order, may be quite different, or they may vanish.", "Without spin–orbit coupling, the gap in r²SCAN+rVV10 of a compound of Pb, Bi or Po can be far wider than the real one, as it is in PbTe and Bi₂Te₃.", "With spin–orbit coupling a gap in r²SCAN+rVV10 is usually too narrow, so it needn't be nearer the real one than the gap without."], "caution": "Some of these results are doubtful; see the notes after them.", "values": {"magnetic_order": "ferromagnetic", "kind_of_order_is_decided_in_this_method": false, "net_moment_μB_per_formula_unit": 3.0, "magnetisation_T": 0.2, "site_moments_μB": {"U": 2.89, "Po": -0.05}, "with_spin_orbit": {"sizes_of_spin_moments_μB": {"U": 2.73}, "net_spin_moment_μB_per_formula_unit": 2.92}, "without_it_on_the_same_k_points": {"sizes_of_spin_moments_μB": {"U": 2.88}, "net_spin_moment_μB_per_formula_unit": 3.0}, "list_of_orders": [{"order": "spins opposed in none of the U–U pairs at 4.74 Å and half at 9.05 Å", "energy_meV_per_magnetic_atom": -19.6}, {"order": "spins opposed in 1/3 of the U–U pairs at 4.74 Å and half at 9.05 Å", "energy_meV_per_magnetic_atom": -14.4}, {"order": "spins opposed in none of the U–U pairs at 4.74 Å and all at 9.05 Å", "energy_meV_per_magnetic_atom": -0.5}, {"order": "parallel spins", "energy_meV_per_magnetic_atom": 0}]}, "structure": {"cell": {"a": 4.734, "c": 18.113}, "sites": [["Cs", "2c", "1/3", "2/3", 0.25], ["U", "2a", 0, 0, 0], ["Po", "4f", "1/3", "2/3", 0.6001]], "relaxed_in": "r²SCAN+rVV10", "starting_structure": "a guess, made by putting other elements into another crystal's structure, with its cell estimated from like compounds, by learned potentials and a fit to DFT's volumes"}, "ground_state": {"method": "r²SCAN+rVV10", "program": "dft", "energy_above_hull_meV_per_atom": 0}, "notes_on_the_results": {"notes": ["By their coarse meshes of k-points, the list's energies can be several meV off.", "The magnetic order is undecided, since the lowest states are too close to rank with confidence. One of them has opposed spins and no net moment, and the values are for another.", "This is the lowest state found from eight collinear starts. The list's distances and energies, per U, are from rougher runs with fewer k-points, on the structure relaxed from parallel spins. With the full k-points, and relaxed only where that promised a gain, the best other state lies 0.1 meV per U higher. The gap depends on the order: in r²SCAN+rVV10 and on the same k-points, another state, with opposed spins and no net moment, has a gap that is 0.07 eV wider. The list leaves out further states, from +18.2 up.", "The rougher runs and the final ones disagree by far more than their k-points explain, so they probably reached different fillings of the orbitals. So the differences from parallel spins in the list aren't couplings of the spins, and the order is in doubt."]}}